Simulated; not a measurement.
{"formula": "SrFe2Al9", "space_group": "P6/mmm", "property": "magnetocrystalline anisotropy and orbital moments", "method": {"name": "r²SCAN with spin–orbit coupling, in the projected form, by second variation, summed by tetrahedra", "program": "dft", "known_error": "On 20 ferromagnetic metals in our tests, given their measured structures and orders, it had the measured easy direction for 16 and the anisotropy constant within a factor of two for 10, but another order can reverse its sign. r²SCAN has no unique form for spins that can tilt. On 60 random magnets with small cells, in the DFT code but with smearing, older PAW data and coarser k-meshes, the spin–orbit part in its multicollinear form, which we trust less, differed from the projected form's by a median of 21%, and had the other sign for 6. In the projected form, second variation came within 10% of self-consistent runs for 56 of the 58 of those that had both."}, "notes": ["In the calculated order, spins are opposed in all of the Fe–Fe pairs at 3.88 Å and in none at 4.59 Å. The real crystal's pattern can be another.", "The anisotropy is for 0 K, and includes the dipolar energy. We haven't tested the orbital moments against measurements.", "The remaining notes are on the crystal's structure and ground state.", "r²SCAN can give a metal moments that are too large, or that the real one lacks, and can choose the wrong order."], "values": {"anisotropy_constant_MJ_per_m3": 0.058, "anisotropy_energy_meV_per_magnetic_atom": 0.038, "easy_axis": "c", "direction_is_clear_of_the_k_point_error": true, "orbital_moments_μB": {"spins along c": {"Fe": 0.023}, "spins along a": {"Fe": 0.031}}}, "structure": {"cell": {"a": 7.952, "c": 3.877}, "sites": [["Sr", "1a", 0, 0, 0], ["Fe", "2c", "1/3", "2/3", 0], ["Al", "3f", 0.5, 0, 0], ["Al", "6m", 0.2152, 0.4304, 0.5]], "relaxed_in": "r²SCAN", "starting_structure": "a calculated one, made by putting other elements into a structure from the Materials Project or the Crystallography Open Database and relaxing it with the learned potential PET-OMat"}, "ground_state": {"method": "r²SCAN", "program": "dft", "energy_above_hull_meV_per_atom": 0, "magnetic_order": "antiferromagnetic"}, "notes_on_the_results": {"notes": ["Spin–orbit coupling is added to the collinear state by second variation. In r²SCAN the spin moments within atomic spheres are Sr ±0.04, Fe ±1.12 μB.", "The easy axis is c. Spins at right angles to it, along a, cost 0.0384 meV per magnetic atom more, so K = 0.058 MJ/m³, to within about 0.006 from the k-points and how they are summed.", "In meV per magnetic atom, the energy along a less that along c is made of +0.049 from spin–orbit coupling in second variation with smearing, −0.006 from removing the smearing and −0.004 from the dipolar fields between the atoms (without a sample's shape). Half the change in each element's spin–orbit energy is Sr −0.005, Fe +0.059, Al −0.006. That splits what two elements cause together equally between them, and would add up to the first part if second order were exact.", "Orbital moments are means over a site's atoms, projected on orthogonalised (Löwdin) atomic orbitals, in second variation, and positive where parallel to the atom's spin.", "The dipolar part is summed over the spin density of the run without spin–orbit coupling. It leaves out each atom's field on itself, taking an atom to be all the points that lie nearest to it. With touching spheres as the atoms, it would be −0.005 meV per magnetic atom, in place of −0.004.", "In its projected form, r²SCAN sees the spin density only along the direction that is being tested, so a tilt of the spins away from that direction has no exchange field.", "The finest k-mesh has 1,000 points. The directions' energies are summed on it by tetrahedra, which have no smearing but converge more slowly with the k-mesh. The density, the spin and orbital moments and the elements' shares have a Gaussian smearing of 0.1 eV. The PAW data and the cutoff, of 561 eV, are the defaults of the DFT code."]}, "run_times": {"this_property": ["r²SCAN single point (24 atoms, 5×5×5 k-mesh, spin-polarised): 30 s on 4 vCPUs (Intel Xeon).", "NumPy and SciPy, dipolar sum over the spin density: 20 s on 4 vCPUs (Intel Xeon).", "r²SCAN single point with force-theorem magnetic anisotropy, continued from the converged state (24 atoms, 5×5×5 k-mesh, 10×10×10 k-mesh for the non-self-consistent bands, spin-polarised): 5.2 min on 4 vCPUs (Intel Xeon).", "Together these used 24 vCPU-minutes."]}}